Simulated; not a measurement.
{"title": "HCl splitting its H–Cl bond, from starts over GaCl and As, on bare GaAs(110) (after 1 HCl)", "sort": "a cation's further halogenation", "process": "chemical etching, by neutral molecules or atoms in a vacuum, with no ions, light or solvent", "equation": "*GaCl + HCl(g) → *GaCl–Cl + H (on 1 As), where Cl63 is shared with Ga50", "notation": "A star marks an atom that is bound to the rest of the solid, a dot a dangling bond, and (g) one molecule or atom in the gas. A cation is written with every halogen that touches it, shared ones included, and without its other anions, so that isn't its valence.", "surface": "bare GaAs(110). The surface had already been through *Ga + *As + HCl(g) → *Ga–Cl + *As–H. Each earlier step gave the lowest such product that a search found, whatever its barrier.", "molecules": ["HCl, hydrogen chloride"], "series": [{"series": "A molecule parts over two of the surface's atoms (the etchant: HCl; the proton's relay: none; the earlier steps: 1 × HCl on one cation; the atoms to which its halves are drawn: a cation and As)", "what_changes": "the surface and its site", "here": "bare GaAs(110); Ga and As"}, {"series": "A molecule parts over two of the surface's atoms (the etchant: HCl; the proton's relay: none; the surface: bare GaAs(110); the atoms to which its halves are drawn: Ga and As; the earlier steps' gas: HCl)", "what_changes": "the number of earlier steps on that atom", "here": "1"}, {"series": "A molecule parts over two of the surface's atoms (the etchant: HX; the proton's relay: none; the surface: bare GaAs(110); the earlier steps: 1 × HX on one Ga; the atoms to which its halves are drawn: Ga and As)", "what_changes": "the halogen X", "here": "Cl"}], "method": {"slab": "The slab was cut from the bulk crystal, with 5 atomic layers and a bare, relaxed back. The lowest 2 are held. For this record DFT relaxed all but the 24 held atoms of the slab's 62 (Ga₃₀As₃₀HCl), in a periodic cell of 11.98 by 11.30 Å at 90° (1.35 nm²) that is 25 Å high. The cell's sides and the held atoms' places were set beforehand, with our DFT code, another plane-wave PAW code.", "dft": "Plane-wave PAW DFT in VASP 6.6.1, with a cutoff of 500 eV, a 2×2 mesh of k-points shifted from Γ by 0.5 and 0.5 of a step, Gaussian smearing of 0.01 eV and a dipole correction. Each gas is one molecule in a box, at the same cutoff. The PAW datasets are VASP's As_GW, As_d, Cl_h, Ga_d and H_GW, whose projectors are applied in real space on slabs. Of an element's two, the one with the d shell as valence is for its atoms in the bonds that the search named, those that leave, those bound to N, O or F before the step, and a gas's. Structures were converged on r²SCAN+rVV10's own forces, to 0.045 eV/Å unless a doubt says otherwise, by our optimiser, in which a learned potential only chooses the next point. Each energy is then a single point from a fresh start, with its total moment held at a whole number. Where a closed shell on a slab had orbitals that polarise easily, or a narrow gap, a start with opposed moments was tried too, and a triplet if that won, if the gap was narrow or, in r²SCAN+rVV10, if one atom had filled and empty levels close together. A molecule with a small gap was tried at other total moments. Other methods began from r²SCAN+rVV10's moments, and on a slab kept an open shell's total. The lowest state is given, and that search can miss a lower one. The values in HSE06-D3(BJ), rev-vdW-DF2 and RPBE are such single points on r²SCAN+rVV10's structures, and not those methods' own minima or saddles. RPBE has no dispersion term, so can put a state that dispersion binds, as it does a large adsorbed molecule, far too high. Short launches in RPBE start each run, seed its spins, and print the charges of r²SCAN+rVV10's orbitals, which they then hold still. Their energies and forces, of which VASP can warn, aren't used. HSE06's exact exchange is on VASP's coarser grid (PRECFOCK = Fast), which by an estimate puts about 1% of such cases off by 0.02 to 0.05 eV, or over 10% of a small value.", "search": "Paths were searched with the potential PET-MAD (PET-MAD-S 1.6, learned from r²SCAN without spin), with D3(BJ) added. From 4 choices of reacting atoms it relaxed 97 poses with the bonds half made, tried to climb from 6 of them to saddles, and drove the bonds from 10 other starts, and found 12 paths, repeats included. The choices were of these sorts: over two bonded atoms; over two atoms that aren't bonded. 5 of the lowest paths were then tried in DFT. The record gives one that runs downhill from the gas if there is one, and otherwise the lowest, preferring those without side reactions. Each saddle has a negative curvature in DFT, and was followed down on both sides. A lower path, or another reaction altogether, may exist. Any barrier between the gas and the path's start wasn't searched for in DFT. Beside those counts, a second search from 25 new starts, with another learned potential, offered DFT two further paths.", "zero_point_terms": "They are harmonic, from the vibrations of 10 atoms at and around the reacting bonds, with all the others held. DFT's are from central differences of 0.03 Å, which soften the turning of an X–H, so that a free H₂'s or HF's reads up to about 200i cm⁻¹. "}, "known_errors": ["This sort of step hasn't been checked against measurements. Where 17 saddles from the same search were set against experiments, mostly for small molecules on silicon and metals, r²SCAN+rVV10's energy from the gas was off by 0.38 eV on average (70% of their mean size), and too low in 16. These checks, and any counts of repeated searches, are from calculations in our DFT code, another code. The quickest 26 of 28 steps that were searched afresh in both codes had the same sort of outcome, though in one a search found only a part of the path. Their r²SCAN+rVV10 barriers and other energies differed by a mean 0.018 eV (under 2%), and by at most 0.05 eV but for two reaction energies (0.13 and 0.28 eV), whose searches probably found different products. The other 2 weren't compared.", "In a random 44 steps with a whole barrier, a harder search from another seed moved that by a mean 0.04 eV (3%), and lowered no highest saddle by over 0.05 eV, but in two it found only a barrier 0.3 or 0.5 eV (5 or 48%) higher. Of eight with a partial or stray path, it lowered one by 1.05 eV (75% of those barriers' mean). Of 11 with no barrier, it gave a saddle in one. ", "Energies are electronic ones, extrapolated to no smearing, with no zero-point, thermal or entropy terms and no spin–orbit coupling. They hold for this slab and coverage, and the slab's size wasn't varied for this case.", "A surface that earlier steps prepared may not be in its lowest form. "], "doubts": ["Some of these results are doubtful; see the notes after them."], "reacting_bonds": {"mechanism_searched": "The molecule's Cl goes to Ga. Its H is drawn towards As, but may end elsewhere.", "site_and_mechanism": "over two bonded atoms", "bonds_to_form": ["Ga49–Cl63"], "bonds_to_break": ["Cl63–H64"], "pairs_that_the_search_drew_together": ["As59–H64"], "bonds_free_to_break_or_stay": ["Ga49–As59"]}, "outcome": "One saddle was found on the path. On its path the gas has already split at other atoms by the path's start, at -1.24 eV in r²SCAN+rVV10, and the way on to the named cation is uphill.", "values": [{"quantity": "barrier, for a later part of the step", "definition": "The energy of the saddle less that of the path's start.", "eV": {"r²SCAN+rVV10": 1.03, "HSE06-D3(BJ)": 1.13, "rev-vdW-DF2": 0.86, "RPBE": 0.78}, "agreement": "The slab's 3 methods with dispersion span 0.27 eV, or 26% of r²SCAN+rVV10's value.", "zero_point_term_to_add_eV": {"r²SCAN+rVV10": -0.01}}, {"quantity": "saddle's energy from the gas, for a later part of the step", "definition": "The energy of the saddle less that of the reactants apart. It's negative where the saddle lies below the gas's level.", "eV": {"r²SCAN+rVV10": -0.21, "HSE06-D3(BJ)": -0.15, "rev-vdW-DF2": -0.2, "RPBE": 0.17}, "agreement": "The slab's 3 methods with dispersion agree on the sign, and span 0.06 eV, or 29% of r²SCAN+rVV10's value. RPBE, without dispersion, has the opposite sign to r²SCAN+rVV10.", "zero_point_term_to_add_eV": {"r²SCAN+rVV10": 0.05}}, {"quantity": "reverse barrier, for a part of the step", "definition": "The energy of the saddle less that of the path's end.", "eV": {"r²SCAN+rVV10": 0.13, "HSE06-D3(BJ)": 0.07, "rev-vdW-DF2": 0.12, "RPBE": 0.18}, "agreement": "The slab's 3 methods with dispersion span 0.06 eV, or 46% of r²SCAN+rVV10's value.", "zero_point_term_to_add_eV": {"r²SCAN+rVV10": -0.01}}, {"quantity": "adsorption energy", "definition": "The energy of the adsorbed complex less that of the reactants apart. It's negative where the gas binds, before it reacts. Only places near the reacting sites were searched.", "eV": {"r²SCAN+rVV10": -0.76, "HSE06-D3(BJ)": -0.75, "rev-vdW-DF2": -0.67, "RPBE": -0.16}, "agreement": "The slab's 3 methods with dispersion agree on the sign, and span 0.09 eV, or 12% of r²SCAN+rVV10's value. RPBE, without dispersion, has the same sign as r²SCAN+rVV10.", "zero_point_term_to_add_eV": {"r²SCAN+rVV10": 0.02}}, {"quantity": "reaction energy", "definition": "The energy of the path's end less that of the reactants apart. It's negative where the step releases energy. The product is the minimum in which this path ends, and may not be the lowest.", "eV": {"r²SCAN+rVV10": -0.34, "HSE06-D3(BJ)": -0.22, "rev-vdW-DF2": -0.33, "RPBE": -0.01}, "agreement": "The slab's 3 methods with dispersion agree on the sign, and span 0.12 eV, or 35% of r²SCAN+rVV10's value.", "zero_point_term_to_add_eV": {"r²SCAN+rVV10": 0.06}}], "notes": ["A separate search over sites and conformers found no product of this equation alone that lies more than 0.05 eV below this path's.", "No rate is given, since the barrier or the vibrations that were calculated don't support one."], "states": {"about": "All of these are r²SCAN+rVV10's, unless a key names another method. An atom's number is its place in the cell, and a bonded neighbour is any atom within about 1.3 times the sum of the covalent radii, which at a saddle can be a mere contact. Energies count from the surface before the step, with any arriving gas far away. An imaginary wavenumber is from DFT's curvature along a direction that the optimiser's model gave, so its size is roughly a lower limit. Stiff vibrations are the harmonic ones above 1300 cm⁻¹, of the atoms around the reacting bonds alone. A slab's gap and edges are those of the whole thin slab at its k-points, surface states and underside included, so they aren't the material's own. Those points omit Γ, so they can overstate even the slab's gap, and serve only to compare states. Where a molecule has no bound empty level, its LUMO is a state of its box. The dipole is the whole cell's, and is positive where its positive end is on top. Bader's charges are from VASP's smooth valence density, in basins that critic2 found, and in tests lay up to 0.23 e from those of our DFT code (about 6% of Si's, and 10% of H's). ", "in_order": [{"state": "the surface before the step", "is": "a minimum", "lengths_Å": {"Ga49–As59": 2.43}, "stiff_vibrations_per_cm": [2215], "bonded_neighbours_Å": {"Ga49": "Cl61 2.19, As59 2.43, As43 2.45, As55 2.53", "As59": "Ga53 2.40, Ga49 2.43, Ga38 2.45"}, "bader_charges_e": {"Ga49": 0.95, "As59": -0.58}, "gap_eV": {"r²SCAN+rVV10": 1.7, "HSE06-D3(BJ)": 2.06}, "band_edges_from_the_vacuum_eV": {"r²SCAN+rVV10": {"highest_filled": -5.76, "lowest_empty": -4.06}, "HSE06-D3(BJ)": {"highest_filled": -5.94, "lowest_empty": -3.88}}, "dipole_e_Å": -0.17}, {"state": "the arriving gas", "is": "a molecule of HCl", "lengths_Å": {"Cl63–H64": 1.28}, "stiff_vibrations_per_cm": [2979], "bonded_neighbours_Å": {"Cl63": "H64 1.28", "H64": "Cl63 1.28"}, "bader_charges_e": {"Cl63": -0.3, "H64": 0.3}, "homo_lumo_gap_eV": {"r²SCAN+rVV10": 7.79, "HSE06-D3(BJ)": 8.3}}, {"state": "the adsorbed complex", "is": "a minimum off the path, the lowest that was found with the gas whole, which may lie at another site", "energy_eV": -0.76, "lengths_Å": {"Cl63–H64": 1.44, "Cl63–Ga51": 2.47, "H64–Cl61": 1.75}, "stiff_vibrations_per_cm": [2215], "bonded_neighbours_Å": {"Ga51": "As57 2.41, As45 2.42, As55 2.45, Cl63 2.47", "Cl61": "Ga49 2.32", "Cl63": "H64 1.44, Ga51 2.47", "H64": "Cl63 1.44"}, "bader_charges_e": {"Ga51": 0.81, "Cl61": -0.57, "Cl63": -0.47, "H64": 0.42, "sum over the atoms from the gas": -0.05}, "gap_eV": {"r²SCAN+rVV10": 1.72, "HSE06-D3(BJ)": 2.08}, "dipole_e_Å": -0.02, "other_bonds_since_the_reactants": "Ga51–Cl63 formed"}, {"state": "the path's start", "is": "a minimum", "energy_eV": -1.24, "lengths_Å": {"Ga49–Cl63": 4.63, "Cl63–H64": 2.97, "As59–H64": 1.51, "Ga49–As59": 2.46}, "stiff_vibrations_per_cm": [2215, 2246], "bonded_neighbours_Å": {"Ga49": "Cl61 2.16, As43 2.43, As59 2.46, As55 2.47", "As59": "H64 1.51, Ga53 2.43, Ga49 2.46, Ga38 2.47", "Cl63": "Ga50 2.23", "H64": "As59 1.51"}, "bader_charges_e": {"Ga49": 1.01, "As59": -0.28, "Cl63": -0.65, "H64": -0.15, "sum over the atoms from the gas": -0.8}, "gap_eV": {"r²SCAN+rVV10": 1.69, "HSE06-D3(BJ)": 2.05}, "dipole_e_Å": -0.34, "other_bonds_since_the_reactants": "Ga50–Cl63 formed"}, {"state": "the saddle", "is": "a saddle", "energy_eV": -0.21, "lengths_Å": {"Ga49–Cl63": 2.84, "Cl63–H64": 3.03, "As59–H64": 1.51, "Ga49–As59": 2.41}, "angles_deg": {"H64–Cl63–Ga49": 62, "As59–Ga49–Cl63": 85}, "stiff_vibrations_per_cm": [2195, 2224], "bonded_neighbours_Å": {"Ga49": "Cl61 2.14, As59 2.41, As55 2.41", "As59": "H64 1.51, Ga49 2.41, Ga53 2.45, Ga38 2.48", "Cl63": "Ga50 2.37", "H64": "As59 1.51"}, "bader_charges_e": {"Ga49": 1.1, "As59": -0.23, "Cl63": -0.65, "H64": -0.18, "sum over the atoms from the gas": -0.84}, "gap_eV": {"r²SCAN+rVV10": 1.65, "HSE06-D3(BJ)": 2.04}, "dipole_e_Å": -0.21, "other_bonds_since_the_reactants": "Ga50–Cl63 formed, and As43–Ga49 parted"}, {"state": "the path's end", "is": "a minimum", "energy_eV": -0.34, "lengths_Å": {"Ga49–Cl63": 2.34, "Cl63–H64": 3.18, "As59–H64": 1.52, "Ga49–As59": 2.45}, "stiff_vibrations_per_cm": [2169, 2197], "bonded_neighbours_Å": {"Ga49": "Cl61 2.14, Cl63 2.34, As59 2.45, As55 2.45", "As59": "H64 1.52, Ga49 2.45, Ga53 2.46, Ga38 2.48", "Cl63": "Ga49 2.34, Ga50 2.57", "H64": "As59 1.52"}, "bader_charges_e": {"Ga49": 1.2, "As59": -0.26, "Cl63": -0.62, "H64": -0.2, "sum over the atoms from the gas": -0.82}, "gap_eV": {"r²SCAN+rVV10": 1.66, "HSE06-D3(BJ)": 2.03}, "dipole_e_Å": -0.2, "other_bonds_since_the_reactants": "Ga50–Cl63 formed, and As43–Ga49 parted"}]}, "structures": {"about": "Positions in Å of the reacting groups and the atoms that hold them, with the vacuum along +z. The minima and saddles are r²SCAN+rVV10's. The slab is periodic in its plane, so two bonded atoms may be printed a cell apart.", "the path's start": "Ga38 2.04 2.90 12.17; As43 3.99 -1.45 12.25; Ga49 3.98 -0.08 14.26; Ga50 3.98 5.81 14.24; Ga53 -0.16 0.28 13.80; As55 5.99 1.36 14.12; As59 1.99 1.36 14.11; Cl61 3.98 -1.11 16.16; Cl63 3.98 4.27 15.85; H64 1.88 2.24 15.32", "the saddle": "Ga38 2.01 2.90 12.08; As43 3.99 -1.22 12.55; Ga49 3.98 1.13 15.09; Ga50 3.98 5.70 14.16; Ga53 -0.20 0.22 13.76; As55 6.16 1.56 14.15; As59 1.81 1.56 14.15; Cl61 4.00 0.21 17.02; Cl63 3.98 3.90 15.70; H64 1.31 2.58 15.14", "the path's end": "Ga38 2.01 2.88 12.11; As43 3.99 -1.22 12.53; Ga49 3.98 1.69 15.41; Ga50 3.98 5.81 14.05; Ga53 -0.17 0.23 13.80; As55 6.12 1.59 14.22; As59 1.85 1.58 14.22; Cl61 3.98 0.68 17.30; Cl63 3.98 3.99 15.86; H64 1.20 2.67 15.05"}, "notes_on_the_results": {"doubts": ["At the path's start Cl63–H64 parted already. No saddle was located for that, and one may lie higher.", "Another proposed path, which might be lower, came to nothing in DFT. It reacted in another way first.", "One of the potential's lowest adsorbed complexes reacted as DFT relaxed it, by this step or another, so there may be a way with no barrier."]}, "run_times": ["search for the lowest product with the learned potential PET-MAD and D3(BJ), 2 runs (62 to 64 atoms): 119 to 175 s each on 16 vCPUs (AMD EPYC).", "r²SCAN+rVV10 relaxation in VASP, with the learned potential PET-MAD choosing the steps, 11 runs (60 to 64 atoms): 416 to 2,932 s each on 32 vCPUs (AMD EPYC, Intel Xeon).", "r²SCAN+rVV10 single point in VASP, after a rough start in RPBE, 14 runs (60 to 64 atoms): 447 to 1,662 s each on 32 vCPUs (AMD EPYC).", "r²SCAN+rVV10 relaxation of a molecule in VASP, with the learned potential PET-MAD choosing the steps (2 atoms): 57 s on 8 vCPUs (AMD EPYC).", "r²SCAN+rVV10 single point of a molecule in VASP, after a rough start in RPBE (2 atoms): 91 s on 8 vCPUs (AMD EPYC).", "relaxations with the learned potential PET-MAD and D3(BJ) (62 atoms): 84 s on 8 vCPUs (AMD EPYC).", "search for the step's paths with the learned potential PET-MAD and D3(BJ) (64 atoms): 1,975 s on 16 vCPUs (AMD EPYC).", "starts for a second search with the learned potential PET-MAD and D3(BJ) (64 atoms): 127 s on 8 vCPUs (AMD EPYC).", "searches for saddles and their ends with a learned potential, and not DFT (64 atoms): 60 s on one shared H100.", "single points on a second search's paths with the learned potential PET-MAD and D3(BJ) (64 atoms): 48 s on 4 vCPUs (AMD EPYC).", "r²SCAN+rVV10 search for saddles and their ends in VASP, with the learned potential PET-MAD choosing the steps (64 atoms): 17,059 s on 32 vCPUs (AMD EPYC).", "rev-vdW-DF2 single point of a molecule in VASP, after a rough start in RPBE (2 atoms): 48 s on 8 vCPUs (AMD EPYC).", "RPBE single point of a molecule in VASP, after a rough start in RPBE (2 atoms): 26 s on 8 vCPUs (AMD EPYC).", "HSE06-D3(BJ) single point of a molecule in VASP, after a rough start in RPBE (2 atoms): 37 s on 8 vCPUs (AMD EPYC).", "rev-vdW-DF2 single point in VASP, after a rough start in RPBE, 5 runs (62 to 64 atoms): 273 to 786 s each on 32 vCPUs (AMD EPYC).", "RPBE single point in VASP, after a rough start in RPBE, 5 runs (62 to 64 atoms): 291 to 621 s each on 32 vCPUs (AMD EPYC, Intel Xeon).", "HSE06-D3(BJ) single point in VASP, after a rough start in RPBE, 5 runs (62 to 64 atoms): 2,411 to 3,301 s each on 32 vCPUs (AMD EPYC, Intel Xeon).", "r²SCAN+rVV10 force constants by finite differences in VASP, 5 runs (62 to 64 atoms): 6,582 to 12,043 s each on 32 vCPUs (AMD EPYC, Intel Xeon).", "r²SCAN+rVV10 force constants by finite differences in VASP (2 atoms): 359 s on 8 vCPUs (AMD EPYC)."]}